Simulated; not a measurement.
{"formula": "Y7Al2Te2", "space_group": "Imm2", "property": "orbital make-up of the electronic states", "method": {"name": "r²SCAN, with Löwdin's projections of the states", "program": "our DFT code", "known_error": "In our tests on 61 crystals, our DFT code and VASP agreed within 0.05 eV on a centre and 1 point on a share nine times in ten, but another choice of orbitals often changes a share by 10 to 60% of itself, and typically moves a centre by 0.1 eV, or by 0.3 for an early metal's d and 0.7 for a metal's p."}, "notes": ["Our DFT code projects the states on free atoms' orbitals, made orthogonal by Löwdin's method, and our own script averages over energy, so counts and shares are approximate.", "A shell's centre is the mean energy of the middle 80% of its filled states, over all its element's atoms, and its marks are the means around their 10% and 90% points. Its count includes its share of the bonds, so a formally empty shell has one too.", "Energies are from the Fermi level, and states are counted down to −17 eV. A shell may have gaps between its marks, so its centre is a mean and needn't be a level. Weight in a distant band can pull a mark far out, and the centre too.", "Densities of states are of both spins, and are converged to about 5%, except beside narrow peaks and in dips. Those at the Fermi level are averaged over about 0.1 eV, so beside a steep edge they take in its tail.", "The rest of the states lies in shells that aren't named, such as most elements' outer s, or in no orbital, as between the atoms. Most metals' empty p shells aren't projected on, so their neighbours' counts and shares take in part of that weight.", "The d shell of Y is wide enough to take in part of the neighbours' states, so its weight in the filled states and at the Fermi level can be too high.", "These states are calculated without spin–orbit coupling, which would split Te 5p.", "The remaining notes are on the crystal's structure and ground state.", "r²SCAN can give a metal moments that are too large, or that the real one lacks, and can choose the wrong order."], "values": {"filled_shells": {"Y 4d": {"electrons_per_atom": 2.1, "centre_eV": -1.68, "lower_mark_eV": -5.0, "upper_mark_eV": -0.3}, "Al 3p": {"electrons_per_atom": 2.6, "centre_eV": -1.52, "lower_mark_eV": -2.9, "upper_mark_eV": -0.6}, "Te 5s": {"electrons_per_atom": 1.6, "centre_eV": -12.52, "lower_mark_eV": -12.8, "upper_mark_eV": -11.9}, "Te 5p": {"electrons_per_atom": 4.5, "centre_eV": -4.27, "lower_mark_eV": -5.2, "upper_mark_eV": -2.8}}, "states_at_the_fermi_level_per_eV_per_atom": 0.46, "mean_states_per_eV_per_atom_in_ranges_from_the_fermi_level": {"−1.5 to 0 eV": 0.77, "−0.3 to 0 eV": 0.61, "0 to 0.3 eV": 0.71, "0 to 1.5 eV": 0.83}, "shares_at_the_fermi_level_percent": {"Y 4d": 81, "Al 3p": 9, "Te 5p": 2, "the rest": 8}, "states_at_the_fermi_level_per_eV_per_atom_of_its_element": {"Y 4d": 0.58, "Al 3p": 0.22, "Te 5s": 0.005, "Te 5p": 0.044}}, "structure": {"cell": {"a": 4.357, "b": 15.123, "c": 9.582}, "sites": [["Y", "2a", 0, 0, 0], ["Y", "4d", 0, 0.1298, 0.4005], ["Y", "4d", 0, 0.3192, 0.6159], ["Y", "4d", 0, 0.3547, 0.2394], ["Al", "4d", 0, 0.2313, 0.9201], ["Te", "2a", 0, 0, 0.658], ["Te", "2b", 0, 0.5, 0.7643]], "relaxed_in": "r²SCAN", "starting_structure": "a calculated one from the Alexandria database"}, "ground_state": {"method": "r²SCAN", "program": "our DFT code", "energy_above_hull_meV_per_atom": 22, "magnetic_order": "antiferromagnetic"}, "notes_on_the_results": {"notes": ["Within 1.5 eV of the Fermi level the density of states, per eV and atom and averaged over about 0.1 eV, is highest (1.23) at +0.45 eV. It stays above half of that from +0.12 to +1.28 eV. Within 1.5 eV of the Fermi level it is lowest (0.40) at +1.40 eV."]}, "run_times": {"this_property": ["Our DFT code, r²SCAN single point with density of states (22 atoms, 96 k-points, 525-point k-mesh for the density of states, spin-polarised): 14 min on 32 vCPUs (Intel Xeon)."]}}